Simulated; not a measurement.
{"formula": "SrZn4Sn3", "space_group": "P4/mmm", "property": "optical response and colour of a metal", "method": {"name": "r²SCAN", "program": "dft", "known_error": "In our tests on 21 metals, its reflectance near 633 nm missed the measured one by 4 percentage points in the median, but by 19 to 28 in copper, TiN and AuAl₂, and in an earlier test by 38 in VN."}, "notes": ["The spectrum is that of independent particles, without local fields or spin–orbit coupling. The free electrons' damping isn't calculated, but taken as 0.1 eV. The transitions between bands are smeared by 0.1 eV, and their lifetimes, which would smooth peaks and dips, are left out.", "A reflectance is a flat surface's at normal incidence, and the colour is that of its mirror reflection in daylight. They and ε are means over polarisations. The film is free-standing and has that mean ε, and the sunlight is AM1.5G. The sphere is far smaller than the wavelength, and a value for a range is a mean over photon energy. The dip is the lowest clear local minimum from 390 to 750 nm, and its place is only rough.", "The lowest plasmon is taken as the first energy at which ε₁ rises through zero with an ε₂ under 2, or under 5 if that zero is sharp. The strongest peak of energy loss can lie far higher. Over 8 eV ε₁ often grazes zero, so the plasmon can be many eV wide, and another zero could have counted. Its energy hasn't been tested against measurement.", "The remaining notes are on the crystal's structure and ground state.", "r²SCAN puts grey tin, the reference for Sn, about 0.1 eV per atom too far below white tin, the metal (against the real difference in Mehl et al., arXiv:2010.07168). So a metal's formation energy can be about 0.1 eV too high for each Sn atom, as our fit to measured intermetallics also finds, with a wide scatter. That changes its energy above the hull only where elemental Sn is a competing phase."], "values": {"unscreened_plasma_energy_of_free_electrons_eV": 4.3, "least_unscreened_plasma_energy_over_polarisations_eV": 3.37, "polarisation_of_plasmon_and_onset": "across c", "lowest_plasmon_eV": 12.34, "interband_onset_eV": null, "reflectance_percent": {"450 nm": 63, "550 nm": 56, "633 nm": 54, "650 nm": 55}, "permittivity_at_633_nm": {"ε1": 0.8, "ε2": 17}, "dip_in_reflectance": {"wavelength_nm": 600, "reflectance_percent": 53}, "interband_ε2": {"0.5 eV": 48, "0.75 eV": 41, "1 eV": 35, "1.25 eV": 41, "1.5 eV": 26, "2 eV": 17, "3 eV": 21, "5 eV": 4.2}, "colour_CIELAB": {"L*": 80, "a*": 0, "b*": -6, "C*": 6}, "sunlight_absorbed_by_an_opaque_piece_percent": 38, "daylight_through_a_10_nm_film_percent": 21, "width_of_hyperbolic_range_eV": 0.0, "absorption_of_a_small_sphere_in_water_um2_per_um3": {"400 to 700 nm": 10, "700 to 1350 nm": 4.7}, "mean_interband_ε2_from_800_to_2500_nm": 37}, "structure": {"cell": {"a": 4.814, "c": 8.091}, "sites": [["Sr", "1a", 0, 0, 0], ["Zn", "4i", 0, 0.5, 0.3311], ["Sn", "1b", 0, 0, 0.5], ["Sn", "2h", 0.5, 0.5, 0.1747]], "relaxed_in": "r²SCAN", "starting_structure": "a guess, made by putting other elements into a known structure and scaling its cell"}, "ground_state": {"method": "r²SCAN", "program": "dft", "energy_above_hull_meV_per_atom": 86, "magnetic_order": "none"}, "notes_on_the_results": {"notes": ["The free electrons' plasma energy is 4.30 eV (4.7 across c and 3.4 along c). The plasmon is given for light polarised across c, where the crystal conducts best. With the transitions between bands, the lowest plasmon lies at 12.34 eV, where that polarisation's ε₁ rises through zero and ε₂, with the free electrons' part, is 0.37.", "Up to 8 eV, the mean ε₂ of the transitions between bands has a local peak of 25 at 2.7 eV. For light polarised across c, the ε₂ of the transitions between bands is already over 1 at 0.3 eV, the lowest energy that is looked at, so no onset is given. A clear window, in which it stays under 1 just above the plasmon, is looked for only where the plasmon lies under 5 eV.", "At 633 nm, by axis, ε is −6.3 + 20i across c and 15 + 12i along c. Depending on the polarisation, it reflects 60% across c and 42% along c, a contrast of 18 points.", "The absorption of a small sphere of it in water has no strong, clear peak between 0.5 and 5 eV, but rises to 88 μm² per μm³ by 5 eV. The sphere's plasmon needs ε₁ near −3.5 and a small ε₂.", "From 1.39 eV to 2.92 eV, ε₁ is negative for one polarisation and positive for another, and that is the widest of several such stretches. But to count as hyperbolic it has to be larger in size than ε₂ in both, and no such range is 0.05 eV wide. Within that stretch it comes nearest at 1.72 eV, where ε is −12 + 25i across c and 8.2 + 10i along c."]}, "run_times": {"this_property": ["r²SCAN single point with independent-particle optics (8 atoms, 384 k-points, 192-point k-mesh for the optics, 109 bands, k·p interpolation between the k-points): 54 s on 4 vCPUs (AMD EPYC)."]}}